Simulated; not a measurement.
{"formula": "K2Sc2ZrSe6", "space_group": "C2/m", "property": "relaxed structure and formation energy", "method": {"name": "r²SCAN+rVV10", "program": "dft"}, "notes": ["A learned potential took the relaxation's first steps, and DFT finished it. No distortion of lower symmetry was looked for, except any that an order of spins or orbitals brings, so the crystal may be unstable against one.", "The hull is built from a list of measured and predicted phases of these elements, in the same method. Most of those were relaxed by a learned potential and then loosely by DFT, which in a few left the potential's cell as it was.", "In our tests the cohesive energies of 22 transition metals missed by 0.4 eV per atom on average, and a compound carries its elements' errors in proportion.", "A label such as Se1 counts that element's sites, in the structure's order.", "The formation energy is relative to bcc K, hcp Sc (ferromagnetic in r²SCAN+rVV10, unlike the real metal; the moments lower that metal by about 40 meV per Sc atom), ω-Zr (lower in r²SCAN+rVV10 than its usual form) and trigonal Se.", "Our list of phases has no other structure of this formula, so none was compared.", "The gap in r²SCAN+rVV10 is typically 20 to 30% too narrow, by our tests."], "values": {"formation_energy_eV_per_atom": -1.817, "energy_above_hull_meV_per_atom": 0, "cohesive_energy_eV_per_atom": 4.77, "band_gap_eV": 1.37, "gap_is_direct": false, "least_direct_gap_eV": 1.99, "density_g_per_cm3": 4.02, "volume_Å3_per_atom": 27.52, "magnetic_order": "none", "dimensions_of_bonding": 3, "is_polar": false, "nearest_neighbours_Å": {"Zr–Se": 2.7, "Sc–Se": 2.71, "K–Se": 3.24}, "neighbours": {"K": "6 Se (4 at 3.24 and 2 at 3.25 Å)", "Sc": "6 Se (4 at 2.71 and 2 at 2.72 Å) [ScSe₆ octahedron]", "Zr": "6 Se (4 at 2.70 and 2 at 2.71 Å) [ZrSe₆ octahedron]", "Se1": "1 Zr at 2.71 Å, 2 Sc at 2.71 Å and 2 K at 3.24 Å", "Se2": "1 Zr at 2.70 Å, 2 Sc at 2.71 and 2.72 Å and 2 K at 3.24 and 3.25 Å"}, "shortest_distances_of_other_pairs_Å": {"Sc–Zr": 3.88, "Sc–Sc": 3.88, "K–K": 3.89}, "lowest_mixture_of_other_formulas": [{"formula": "K3Sc3ZrSe8", "space_group": "R-3m", "share_of_atoms": 0.909, "formation_energy_eV_per_atom": -1.836, "structure_is_from": "Alexandria"}, {"formula": "ZrSe2", "space_group": "P-3m1", "share_of_atoms": 0.091, "formation_energy_eV_per_atom": -1.57, "structure_is_from": "the Materials Project"}], "energy_above_that_mixture_meV_per_atom": -5}, "structure": {"cell": {"a": 6.739, "b": 11.662, "c": 8.027, "beta": 106.33}, "sites": [["K", "4g", 0, 0.1669, 0], ["Sc", "4h", 0, 0.3328, 0.5], ["Zr", "2c", 0, 0, 0.5], ["Se", "4i", 0.2675, 0, 0.3036], ["Se", "8j", 0.2329, 0.1648, 0.697]], "relaxed_in": "r²SCAN+rVV10", "before_relaxation": {"source": "a calculated one from the Alexandria database", "space_group": "C2/m", "cell": {"a": 6.789, "b": 11.75, "c": 8.183, "beta": 106.13}, "sites": [["K", "4g", 0, 0.1668, 0], ["Sc", "4h", 0, 0.3327, 0.5], ["Zr", "2c", 0, 0, 0.5], ["Se", "4i", 0.2682, 0, 0.3061], ["Se", "8j", 0.2318, 0.1652, 0.6945]]}}, "notes_on_the_results": {"notes": ["Through its 6 Se, Sc shares edges with 3 Sc and 3 Zr. Through its 6 Se, Zr shares edges with 6 Sc. That count leaves out K.", "The relaxed crystal is itself among the listed phases, one from Alexandria.", "No moments survive from a start with parallel spins.", "The band gap is indirect, from Γ to the zone-boundary point k = (0, 1, 0). The least direct gap lies at Γ. Here k is in the reciprocal axes of the conventional cell."], "on_the_method": {"known_error": "On compounds with a large volume per atom in our tests, it missed measured formation enthalpies by 0.06 eV per atom and volumes by 1.7% on average. Its competing phases and elements may have used any of our builds. Put on one zero, their energies agreed within 0.13 meV per atom in nine of ten, but about one magnetic run in fifty ended in another state."}}, "run_times": {"relaxation_and_ground_state": ["The learned potential PET-MAD, first guess at the structure, which DFT may not use (11 atoms): 12 s on 4 vCPUs (AMD EPYC).", "r²SCAN+rVV10 single point (11 atoms, 30 k-points, spin-polarised): 23 s on 4 vCPUs (Intel Xeon).", "r²SCAN+rVV10 single point (11 atoms, 180 k-points): 18 s on 16 vCPUs (Intel Xeon).", "r²SCAN+rVV10 relaxation (11 atoms, 30 k-points, 5 steps): 5 s on 16 vCPUs (AMD EPYC).", "r²SCAN+rVV10 single point with band energies (11 atoms, 30 k-points, bands at 76 k-points): 9 s on 16 vCPUs (AMD EPYC).", "r²SCAN+rVV10 single point with band energies, 2 runs (11 atoms, 30 k-points): 21 s (bands at 17 k-points) and 30 s (bands at 35 k-points) on 4 vCPUs (Intel Xeon).", "Together these used 14 vCPU-minutes."]}}